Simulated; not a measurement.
{"fragment": "CH2C", "formula": "C2H2", "face": "TiSi(210)", "about": "Part of a network of reactions for the thermal atomic layer deposition of TiSi on itself. The slab was cut from the crystal at rev-vdW-DF2's lattice (a = 6.520, b = 3.632, c = 4.994 Å), and is 8.2 Å thick, with its lowest 56% of atoms held and Si outermost. In rev-vdW-DF2 it had the lowest surface energy of 38 endings of 9 low-index faces that aren't polar, each in its smallest cell, at chemical potentials midway between those of the film's equilibria with its two neighbouring solids. In rev-vdW-DF2's tests of this slab with Cl, CO and an adatom, a finer k-mesh than the energies' moved an energy of adsorption by up to 0.005 eV (0.3%), a wider cell (where the site was the same) by 0.006 eV (0.4%), and more held layers by 0.03 eV (1.6%), where the percentages are of those energies' mean size.", "method": "Plane-wave PAW DFT. rev-vdW-DF2 made the structures and vibrations, from starts that learned potentials proposed, and r²SCAN+rVV10, optB88-vdW and RPBE are single points on those structures. optB88-vdW is close kin to rev-vdW-DF2, so their agreement shows little, and RPBE has no dispersion, so it binds large fragments too weakly. A star marks what is adsorbed. Each fragment is alone in its cell on a clean face, where a film that grows is crowded and rough. Energies are electronic, with no zero-point energy unless they say so. The slab is Ti32Si32, with its lowest 36 atoms held, in a cell of 0.97 nm² by 25 Å, with a dipole correction. Its k-mesh is 2×2 shifted for structures and 3×3 shifted for energies, which are extrapolated from a Gaussian smearing of 0.2 eV. Each energy had a search for lower electronic states. rev-vdW-DF2's also tested for a magnet, and the other methods have spin only where it found one. Free molecules and solids were relaxed in rev-vdW-DF2 too, in cells and meshes of their own, and each method has one cutoff for them and the slab. Atoms count as bonded within 1.22 times the sum of their covalent radii plus 0.1 Å, and hollows of different stacking aren't told apart. Wavenumbers are with the slab held still, so by the reduced mass the stretch of a bond to one of its atoms is too low, by up to about half where that atom is much the lighter.", "search": "The learned potential PET-MAD relaxed 40 starts, which were made by docking it at random sites. It then tried 16 changes to the lowest. Another learned potential relaxed 96 more starts. DFT relaxed 3 of the proposed structures.", "known_errors": ["Against 9 binding energies of H, O and small molecules on Ru, Rh and Ir, derived from measurements, the mean absolute error was 0.33 eV (29% of the mean size) in rev-vdW-DF2, 0.49 (43%) in r²SCAN+rVV10, 0.33 (29%) in optB88-vdW and 0.29 (25%) in RPBE. In rev-vdW-DF2, all of them were too strong. RPBE's error is mostly that of NH₃ and two alkanes, which it binds too weakly or not at all. In rev-vdW-DF2, 7 differences between them of over 0.2 eV (0.61 on average) were 25% off, and 100% had the right sign. So rev-vdW-DF2 missed our pass mark (0.2 eV and 25%, with differences under 50% off and 85% right in sign). Trends between faces are barely tested. No measured case had a halogen, a precursor or a large ligand, or was on Mo or a compound.", "A random 75 early fragments were searched again, about three times as hard and from another seed. In rev-vdW-DF2 that found a state over 0.1 eV lower (3% of a mean formation energy) in 6 of them, by at most 0.8 eV. The larger ones among them had had about 50 to 65 starts on PET-MAD, where later ones have 112."], "formation_energy_eV": {"reaction": "2 CH4(g) → CH2C* + 3 H2(g)", "rev-vdW-DF2": 2.22, "r²SCAN+rVV10": 2.52, "optB88-vdW": 2.19, "RPBE": 2.93, "range": "0.74 eV, 30% of their mean size (0.33 eV without RPBE)", "signs": "agree"}, "in_rev-vdW-DF2": {"bonded": "C to 1 Si and 2 Ti; C to 1 Ti", "bonds_to_the_slab_Å": {"C1–Si(s)": [1.91], "C1–Ti(s)": [2.06, 2.24], "C2–Ti(s)": [2.52]}, "own_bonds_Å": {"C1–C2": 1.38, "C2–H3": 1.1, "C2–H4": 1.09}, "bader_charge_e": -1.33, "bader_charges_e": {"C1": -1.25, "C2": -0.14, "H3": 0.03, "H4": 0.03}, "work_function_eV": {"clean": 4.59, "with_it": 4.5}, "d_band_centre_of_the_bonded_atoms_when_clean_eV": 1.05, "largest_move_of_a_slab_atom_Å": 0.17, "wavenumbers_cm-1": "167 207 371 398 426 560 831 994 1309 1442 2978 3053", "poses_and_their_eV_above_it_on_the_structures_mesh": [["C to 1 Si and 2 Ti; C to 1 Ti", 0.0], ["C to 1 Si and 2 Ti; C to 1 Ti", 0.05], ["C to 1 Si and 2 Ti; C to 1 Ti", 0.09]], "structure_Å": "C1 0.00 0.00 0.86; C2 0.81 -0.73 1.71; H3 0.44 -1.67 2.15; H4 1.72 -0.33 2.17; Ti(s) 1.14 -1.02 -0.77; Ti(s) -1.67 0.23 -0.32; Si(s) 0.49 1.66 0.05"}, "run_times": ["a search for a fragment's poses with the learned potential PET-MAD (68 atoms): 112 s on 16 vCPUs (AMD EPYC).", "relaxations with a learned potential, and not DFT (68 atoms): 10 s on one shared H100.", "rev-vdW-DF2 relaxation of a slab, 4 runs (64 to 68 atoms): 34 to 107 s each on 16 vCPUs (AMD EPYC, Intel Xeon).", "rev-vdW-DF2 single point on a slab, with a search for lower electronic states, 3 runs (64 to 68 atoms): 60 to 228 s each on 16 vCPUs (AMD EPYC, Intel Xeon).", "r²SCAN+rVV10 single point on a slab, with a search for lower electronic states, 2 runs (64 to 68 atoms): 134 to 346 s each on 16 vCPUs (Intel Xeon).", "optB88-vdW single point on a slab, with a search for lower electronic states, 2 runs (64 to 68 atoms): 65 to 72 s each on 16 vCPUs (Intel Xeon).", "RPBE single point on a slab, with a search for lower electronic states, 2 runs (64 to 68 atoms): 32 to 105 s each on 16 vCPUs (Intel Xeon).", "rev-vdW-DF2 force constants of an adsorbate by finite differences in the DFT code (68 atoms): 914 s on 16 vCPUs (Intel Xeon)."]}